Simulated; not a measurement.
{"formula": "TaRuSb", "space_group": "F-43m", "property": "band gap", "method": {"name": "HSE06, without phonons or spin–orbit coupling, but for the values that name the coupling", "program": "dft", "known_error": "In our tests on 13 compounds of Ru, Rh or Os without moments, to which it gave under 2.3 eV, HSE06's gap was always wider than the measured one, by 0.35 eV on average."}, "notes": ["The change that spin–orbit coupling makes to the gap is from HSE06 made self-consistent with it."], "structure": {"cell": {"a": 6.154}, "sites": [["Ta", "4a", 0, 0, 0], ["Ru", "4c", 0.25, 0.25, 0.25], ["Sb", "4b", 0.5, 0.5, 0.5]], "relaxed_in": "r²SCAN", "starting_structure": "a calculated one from the Materials Project"}, "values": {"band_gap_eV": 1.3, "gap_type": "indirect", "valence_top_at": "L", "conduction_bottom_at": "X", "least_direct_gap_eV": 2.6, "least_direct_gap_at": "L", "band_gap_with_spin_orbit_eV": 1.28, "least_direct_gap_with_spin_orbit_eV": 2.52}, "ground_state": {"method": "r²SCAN", "program": "dft", "energy_above_hull_meV_per_atom": 0, "band_gap_eV": 0.86, "band_gap_with_spin_orbit_eV": 0.83, "magnetic_order": "none"}, "run_times": {"this_property": ["HSE06 single point with band energies (3 atoms, 6×6×6 k-mesh, bands at 3 k-points): 12 s on 16 vCPUs (AMD EPYC).", "HSE06 single point (3 atoms, 4×4×4 k-mesh): 3 s on 16 vCPUs (AMD EPYC).", "HSE06+SOC single point (3 atoms, 4×4×4 k-mesh): 10 s on 16 vCPUs (AMD EPYC).", "Together these used 6.7 vCPU-minutes."]}}